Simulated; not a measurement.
{"formula": "Sr2YAlTe5", "space_group": "Cmc2_1", "property": "point defect", "of": {"defect": "Li on Sr's site", "site": ["Sr", "4a", 0, 0.1237, 0.3566]}, "method": {"name": "r²SCAN+rVV10 supercell at one k-point, searched from several starting structures in PBEsol, corrected for its size, and set against HSE06's band edges", "program": "VASP 6.6.1, with our DFT code for the band edges and the permittivity, and pydefect 0.10.1 for the correction", "known_error": "Twenty-four acceptors' levels were 0.26 eV from measured ones on average, and mostly too deep, and localised holes were up to 0.8 eV too deep; formation energies were 0.5 eV off for Schottky and Frenkel pairs, nearly all in halides, and a like calculation of neutral oxygen vacancies was 0.8 eV off."}, "notes": ["The remaining notes are on the crystal's structure and ground state.", "The gap in r²SCAN+rVV10 is typically 20 to 30% too narrow, by our tests.", "With spin–orbit coupling a gap in r²SCAN+rVV10 is usually too narrow, so it needn't be nearer the real one than the gap without."], "caution": "Some of these results are doubtful; see the notes after them.", "values": {"host_band_gap_eV": 1.76, "stable_charges": [1, 0, -1], "transition_levels": [{"charges": "+1/0", "above_valence_band_eV": 0.15, "below_conduction_band_eV": 1.61}, {"charges": "0/-1", "above_valence_band_eV": 0.16, "below_conduction_band_eV": 1.6, "kind": "hole localised at the defect"}], "formation_energy_with_fermi_level_at_valence_band_top_eV": {"+1": 1.12, "0": 1.27, "-1": 1.43}, "formation_energy_with_fermi_level_in_mid_gap_eV": 0.55, "growth_for_these_energies": {"favours_the_defect": "most", "chemical_potentials_from_elements_at_0_K_eV": {"Li": -1.87, "Sr": -4.01}, "in_equilibrium_with": ["the phases into which the crystal would decompose, in its place", "solid SrTe from the Materials Project", "solid SrY₂Te₄ (structure by analogy)", "solid YTe₃ from the Materials Project", "solid LiYTe₂ (structure by analogy)"]}, "unpaired_electrons": {"+1": 0, "0": 1, "-1": 0}, "capture_of_a_carrier": {"charge_before": 0, "captures": "electron", "zero_phonon_line_eV": 1.6, "relaxation_energy_eV": 0.46, "mean_phonon_energy_meV": 22, "huang_rhys_factor": 21.2, "classical_barrier_to_nonradiative_capture_eV": 0.71, "emission_peak_if_radiative_eV": 1.14, "emission_width_at_300_K_eV": 0.37}}, "structure": {"cell": {"a": 4.361, "b": 19.802, "c": 13.788}, "sites": [["Sr", "4a", 0, 0.1196, 0], ["Sr", "4a", 0, 0.1237, 0.3566], ["Y", "4a", 0, 0.2044, 0.6563], ["Al", "4a", 0, 0.4393, 0.255], ["Te", "4a", 0, 0.0429, 0.6451], ["Te", "4a", 0, 0.2945, 0.0046], ["Te", "4a", 0, 0.3124, 0.3172], ["Te", "4a", 0, 0.3554, 0.6767], ["Te", "4a", 0, 0.5014, 0.4177]], "relaxed_in": "r²SCAN+rVV10", "starting_structure": "a calculated one from the Alexandria database"}, "ground_state": {"method": "r²SCAN+rVV10", "program": "our DFT code", "energy_above_hull_meV_per_atom": 9, "magnetic_order": "none"}, "notes_on_the_results": {"notes": ["Charges from +1 to −1 were calculated, in a supercell of 54 atoms whose images lie 11.9 Å apart. There, at one mean-value k-point, away from Γ, VASP relaxed ten defect structures with PBEsol, and then, with r²SCAN+rVV10, the best at each charge that the defect held. A relaxation stops, often at its first step in the second functional, once it is predicted to gain under 4 meV more in the first or 8 meV in the second, and that gain is counted. One that runs out of steps may have up to 50 meV left. The size correction (after Kumagai and Oba) uses a static permittivity of 13.4 to 14.5 by axis. Of two sites it is on the one that is lowest at a charge of −1, by 0.04 eV in PBEsol. Its other charges were started only there, and on another site its levels may differ.", "Aligned by the mean electrostatic potential, HSE06's valence-band top lies 0.25 eV below r²SCAN+rVV10's, and its conduction-band bottom 0.10 eV above r²SCAN+rVV10's, whose gap is 1.41 eV with the supercell's settings. These values leave out spin–orbit coupling, which narrows the ground state's gap by 0.24 eV. Unless it is said below, a deep level stays put while those edges move, so its depth changes by that edge's shift.", "At the level (0/−1) the hole is localised on a pair of Te that were 4.25 Å apart. Its energy is taken from the orbital that it empties, in the distorted cell with that orbital filled, since r²SCAN would spread it out, and moves with the valence-band top from r²SCAN to HSE06.", "At a charge of −1, it has 5 Te at 3.00 to 3.10 Å and 2 Al at 3.51 Å, where Sr had 7 Te at 3.33 to 3.77 Å (of which 3 Te are now 4.53 to 4.73 Å away), and lies 1.3 Å off the site. At a charge of +1, it has 5 Te at 2.91 to 3.14 Å, where Sr had 7 Te at 3.33 to 3.77 Å (of which 3 Te are now 3.83 to 4.69 Å away), and lies 1.3 Å off the site, and 2 Te atoms have moved 0.7 to 0.9 Å towards the defect's site, and two Te have formed a bond of 2.86 Å. At a charge of 0 the defect has the localised hole. It is shared by two Te, which close from 4.25 to 3.76 Å and hold 40% and 36% of its orbital.", "These energies put the crystal 9 meV per atom above its competing phases of other formulas, which is within the functional's error, so it is taken as level with them, which narrows the chemical potentials' range or fixes them.", "At a charge of 0 the defect can capture an electron from the conduction-band bottom, which frees 1.60 eV. The atoms then move, by 5.9 amu^½ Å in mass-weighted distance, and give 0.46 eV to phonons, so the emission peaks at 1.14 eV. Of that relaxation, 0.11 eV is the correction for the cell's size, mostly for the ions' polarisation beyond it. The motion and its forces are only those within the cell. By the forces that set off that motion, the phonons' mean energy is 22 meV, and so the Huang–Rhys factor is 21. That makes the band 0.23 eV wide at half its height in the cold, and 0.37 eV at 300 K. The two states' parabolas cross 0.71 eV up, which is the classical barrier to capture without light. Any error in HSE06's gap passes into these energies. Stiff modes rule the phonons' mean energy, so the Huang–Rhys factor is a lower bound. In our tests in GaN, this method's emission peaks were 0.15 to 0.9 eV too low.", "With the Fermi level less than 0.33 eV below the conduction-band bottom its energy is below zero, so it would form until it had pushed the Fermi level back.", "The charge 0 is stable by only 0.01 eV, which is within this method's error, so it may not be stable at all. This Li has no valence electron left to give once the defect's charge is −1, so at +1 the further holes are on the host's atoms. Only the nearest neighbours are listed, so longer bonds may be left out."]}, "run_times": {"this_property": ["Our DFT code, r²SCAN single point, 2 runs (18 atoms): 27 s (20 k-points) and 69 s (80 k-points) on 4 vCPUs (AMD EPYC).", "Our DFT code, r²SCAN single point with band energies (18 atoms, 20 k-points, bands at 54 k-points): 29 s on 16 vCPUs (AMD EPYC).", "Our DFT code, r²SCAN single point with band energies, 3 runs (18 atoms): from 31 s (20 k-points, bands at 10 k-points) to 64 s (60 k-points, bands at 4 k-points) on 4 vCPUs, summing to 2.1 min.", "Our DFT code, HSE06 single point (18 atoms, 24 k-points): 4.6 min on 32 vCPUs (Intel Xeon).", "Our DFT code, r²SCAN DFPT Γ-point phonons, permittivity and Born charges with their ground state (18 atoms, 24 k-points, 162-point k-mesh for the density and further k-points of its own for the field's response): 4.7 min on 16 vCPUs (Intel Xeon).", "pydefect, finite-size charge corrections, 12 runs: 2 to 4 s each on 4 vCPUs, summing to 31 s.", "Its runs, timed or not, include those on the perfect crystal, and any on an element, but not those behind its hull of competing phases."]}}